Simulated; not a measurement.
{"formula": "Rb2AuGaH6", "space_group": "Cm", "property": "orbital make-up of the electronic states", "method": {"name": "r²SCAN, with Löwdin's projections of the states", "program": "our DFT code", "known_error": "In our tests on 61 crystals, our DFT code and VASP agreed within 0.05 eV on a centre and 1 point on a share nine times in ten, but another choice of orbitals often changes a share by 10 to 60% of itself, and typically moves a centre by 0.1 eV, or by 0.3 for an early metal's d and 0.7 for a metal's p."}, "notes": ["Our DFT code projects the states on free atoms' orbitals, made orthogonal by Löwdin's method, and our own script averages over energy, so counts and shares are approximate.", "A shell's centre is the mean energy of the middle 80% of its filled states, over all its element's atoms, and its marks are the means around their 10% and 90% points. Its count includes its share of the bonds, so a formally empty shell has one too.", "Energies are from the valence-band top, and states are counted down to −12 eV, or −17 for Rb 4p, Ga 4s and Ga 4p. A shell may have gaps between its marks, so its centre is a mean and needn't be a level. Weight in a distant band can pull a mark far out, and the centre too.", "The shares of the highest filled and the lowest empty state are means over any states that are degenerate with them. Those within 0.3 eV can differ, since a flatter band nearby can outweigh that state.", "These states are calculated without spin–orbit coupling, which would split Au 5d and Rb 4p.", "The remaining notes are on the crystal's structure and ground state.", "The gap in r²SCAN is typically 20 to 30% too narrow, by our tests.", "With spin–orbit coupling a gap in r²SCAN is usually too narrow, so it needn't be nearer the real one than the gap without."], "caution": "Some of these results are doubtful; see the notes after them.", "structure": {"cell": {"a": 8.514, "b": 8.515, "c": 6.152, "beta": 125.43}, "sites": [["Rb", "4b", 0, 0.2457, 0], ["Au", "2a", 0.0841, 0, 0.586], ["Ga", "2a", 0.5141, 0, 0.513], ["H", "2a", 0.2198, 0, 0.9133], ["H", "2a", 0.6495, 0, 0.4127], ["H", "2a", 0.6517, 0, 0.8313], ["H", "2a", 0.9466, 0, 0.2598], ["H", "4b", 0.3898, 0.1555, 0.4186]], "relaxed_in": "r²SCAN", "starting_structure": "a calculated one from the Alexandria database"}, "values": {"filled_shells": {"Rb 4p": {"electrons_per_atom": 6.0, "centre_eV": -9.9, "lower_mark_eV": -10.0, "upper_mark_eV": -9.8}, "Au 5d": {"electrons_per_atom": 9.7, "centre_eV": -1.52, "lower_mark_eV": -3.4, "upper_mark_eV": -0.9}, "Ga 4s": {"electrons_per_atom": 0.9, "centre_eV": -6.07, "lower_mark_eV": -6.2, "upper_mark_eV": -5.6}, "Ga 4p": {"electrons_per_atom": 2.2, "centre_eV": -1.62, "lower_mark_eV": -2.3, "upper_mark_eV": -0.7}, "H 1s": {"electrons_per_atom": 1.2, "centre_eV": -2.09, "lower_mark_eV": -5.8, "upper_mark_eV": -0.4}}, "shares_within_0.3_eV_of_the_valence_band_top_percent": {"H 1s": 41, "Au 5d": 21, "Ga 4p": 8, "Ga 4s": 1, "the rest": 30}, "shares_within_0.3_eV_of_the_conduction_band_bottom_percent": {"Ga 4p": 13, "H 1s": 11, "Ga 4s": 7, "the rest": 69}, "shares_of_the_highest_filled_state_percent": {"H 1s": 70, "Ga 4p": 10, "Au 5d": 6, "Ga 4s": 1, "the rest": 13}, "shares_of_the_lowest_empty_state_percent": {"Ga 4p": 13, "Ga 4s": 10, "H 1s": 8, "the rest": 69}}, "ground_state": {"method": "r²SCAN", "program": "our DFT code", "energy_above_hull_meV_per_atom": 32, "magnetic_order": "none"}, "notes_on_the_results": {"notes": ["The highest energy at which Rb 4p holds most of the states is −9.70 eV, and the next band begins 3.35 eV above that.", "The rest of the states lies in shells that aren't named, such as most elements' outer s, or in no orbital, as between the atoms. At the conduction-band bottom it is so large that the named shells are a poor description. Most metals' empty p shells aren't projected on, so their neighbours' counts and shares take in part of that weight."]}, "run_times": {"this_property": ["Our DFT code, r²SCAN single point with density of states (10 atoms, 5×5×5 k-mesh, 11×11×11 k-mesh for the density of states): 49 s on 16 vCPUs (Intel Xeon)."]}}